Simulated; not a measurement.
{"fragment": "Mo((CH3)3CN)(N(CH3)2)2", "formula": "MoC8H21N3", "face": "β-Mo₂N(001)", "about": "Part of a network of reactions for the thermal atomic layer deposition of Mo2N on itself. The slab was cut from the crystal at rev-vdW-DF2's lattice (a = 4.244, c = 7.987 Å), and is 10.3 Å thick, with its lowest 67% of atoms held and Mo and N outermost. In rev-vdW-DF2 it had the lowest surface energy of 12 endings with the film's own formula, of 8 low-index faces that aren't polar, each in its smallest cell. In rev-vdW-DF2's tests of this slab with Cl, CO and an adatom, a finer k-mesh than the energies' moved an energy of adsorption by up to 0.03 eV (1.3%), a wider cell (where the site was the same) by 0.01 eV (0.4%), and more held layers by 0.01 eV (0.6%), where the percentages are of those energies' mean size. In rev-vdW-DF2 3.5% of the bulk crystal's phonon modes are imaginary, down to 125i cm⁻¹, so it may distort, though this slab didn't. By that functional's static energies this ending would take up more N wherever the film is stable, so a lone fragment here binds to a face that would probably be partly covered. Vibrations are taken on a rigid slab, so by the reduced mass the stretch of a bond to one of its N, other than H's, can be a quarter or more too low. The film is taken to be this form of the crystal, though it may grow in another, or be amorphous.", "method": "Plane-wave PAW DFT. rev-vdW-DF2 made the structures and vibrations, from starts that learned potentials proposed, and r²SCAN+rVV10, optB88-vdW and RPBE are single points on those structures. optB88-vdW is close kin to rev-vdW-DF2, so their agreement shows little, and RPBE has no dispersion, so it binds large fragments too weakly. A star marks what is adsorbed. Each fragment is alone in its cell on a clean face, where a film that grows is crowded and rough. Energies are electronic, with no zero-point energy unless they say so. The slab is Mo108N54, with its lowest 108 atoms held, in a cell of 1.62 nm² by 30 Å, with a dipole correction. Its k-mesh is 2×2 shifted for structures and 2×2 shifted for energies, which are extrapolated from a Gaussian smearing of 0.2 eV. Each energy had a search for lower electronic states. rev-vdW-DF2's also tested for a magnet, and the other methods have spin only where it found one. Free molecules and solids were relaxed in rev-vdW-DF2 too, in cells and meshes of their own, and each method has one cutoff for them and the slab. Atoms count as bonded within 1.22 times the sum of their covalent radii plus 0.1 Å, and hollows of different stacking aren't told apart. Wavenumbers are with the slab held still, so by the reduced mass the stretch of a bond to one of its atoms is too low, by up to about half where that atom is much the lighter.", "search": "The learned potential PET-MAD relaxed 112 starts, which were made by docking it at random sites. It then tried 96 changes to the lowest. Another learned potential relaxed 144 more starts. DFT relaxed 4 of the proposed structures.", "known_errors": ["Against 9 binding energies of H, O and small molecules on Ru, Rh and Ir, derived from measurements, the mean absolute error was 0.33 eV (29% of the mean size) in rev-vdW-DF2, 0.49 (43%) in r²SCAN+rVV10, 0.33 (29%) in optB88-vdW and 0.29 (25%) in RPBE. In rev-vdW-DF2, all of them were too strong. RPBE's error is mostly that of NH₃ and two alkanes, which it binds too weakly or not at all. In rev-vdW-DF2, 7 differences between them of over 0.2 eV (0.61 on average) were 25% off, and 100% had the right sign. So rev-vdW-DF2 missed our pass mark (0.2 eV and 25%, with differences under 50% off and 85% right in sign). Trends between faces are barely tested. No measured case had a halogen, a precursor or a large ligand, or was on Mo or a compound.", "In all 26 whole reactions that were checked against tabulated enthalpies (of metal halides, carbonyls and RuO₄), all four methods put the way from the gaseous precursor to the film too far uphill, by a mean 1.6 to 1.9 eV a molecule (47% to 57% of the mean size). Their spread doesn't show this error, and how it's shared among the steps is unknown.", "A random 75 early fragments were searched again, about three times as hard and from another seed. In rev-vdW-DF2 that found a state over 0.1 eV lower (3% of a mean formation energy) in 6 of them, by at most 0.8 eV. The larger ones among them had had about 50 to 65 starts on PET-MAD, where later ones have 112."], "first_starts_that_became_something_else_on_PET-MAD": {"Mo((CH3)3CN)(N(CH3)2)* + N(CH3)2*": 2}, "formation_energy_eV": {"reaction": "Mo(solid) + 8 CH4(g) + 3 NH3(g) → Mo((CH3)3CN)(N(CH3)2)2* + 10 H2(g)", "rev-vdW-DF2": 3.58, "r²SCAN+rVV10": 3.97, "optB88-vdW": 3.22, "RPBE": 8.42, "range": "5.20 eV, 108% of their mean size (0.75 eV without RPBE)", "signs": "agree"}, "in_rev-vdW-DF2": {"bonded": "Mo to 4 Mo and 1 N; N to 2 Mo; N to 1 Mo (×2)", "bonds_to_the_slab_Å": {"Mo1–N(s)": [1.98], "Mo1–Mo(s)": [2.55, 2.56, 3.04, 3.05], "N15–Mo(s)": [2.19, 2.23], "N20–Mo(s)": [2.19], "N29–Mo(s)": [2.2]}, "own_bonds_Å": {"C2–C6": 1.53, "C6–C7": 1.53, "C6–C11": 1.54, "Mo1–N15": 2.04, "C6–N15": 1.49, "Mo1–N20": 2.17, "C16–N20": 1.47, "N20–C21": 1.47, "Mo1–N29": 2.16, "C25–N29": 1.47, "N29–C30": 1.47}, "bader_charge_e": -0.75, "bader_charges_e": {"Mo1": 1.23, "C2": 0.02, "C6": 0.35, "C7": 0.01, "C11": -0.03, "N15": -1.19, "C16": 0.29, "N20": -1.09, "C21": 0.32, "C25": 0.29, "N29": -1.07, "C30": 0.31}, "work_function_eV": {"clean": 4.16, "with_it": 3.16}, "d_band_centre_of_the_bonded_atoms_when_clean_eV": -0.31, "largest_move_of_a_slab_atom_Å": 0.4, "wavenumbers_cm-1": "51 76 83 91 100 131 144 153 174 188 200 201 209 228 249 254 261 273 283 288 292 295 303 319 323 356 369 390 432 441 486 507 518 522 598 757 872 888 903 903 907 917 977 991 994 997 1054 1059 1092 1099 1115 1119 1141 1181 1182 1185 1201 1316 1322 1348 1354 1365 1383 1390 1392 1403 1408 1412 1413 1414 1420 1421 1428 1430 1436 1441 1448 1455 2802 2812 2831 2848 2861 2869 2876 2877 2894 2918 2925 2932 2955 2962 2962 2965 2989 2997 2999 3008 3014", "poses_and_their_eV_above_it_on_the_structures_mesh": [["Mo to 4 Mo and 1 N; N to 2 Mo; N to 1 Mo (×2)", 0.0], ["Mo to 4 Mo; N to 1 Mo (×3)", 0.05], ["Mo to 4 Mo and 1 N; N to 2 Mo; N to 1 Mo", 0.2], ["Mo to 4 Mo; N to 1 Mo (×3)", 0.34]], "structure_Å": "Mo1 0.00 0.00 1.54; C2 -1.55 -3.49 2.88; H3 -0.48 -3.67 2.70; H4 -1.81 -3.83 3.90; H5 -2.12 -4.13 2.18; C6 -1.92 -2.01 2.70; C7 -3.44 -1.86 2.79; H8 -3.94 -2.52 2.05; H9 -3.76 -0.83 2.62; H10 -3.81 -2.19 3.78; C11 -1.28 -1.18 3.83; H12 -1.59 -0.12 3.76; H13 -1.57 -1.54 4.83; H14 -0.17 -1.25 3.79; N15 -1.40 -1.48 1.41; C16 2.29 -1.64 2.74; H17 1.58 -2.38 2.36; H18 2.21 -1.57 3.84; H19 3.31 -2.01 2.51; N20 2.07 -0.33 2.10; C21 3.03 0.60 2.70; H22 2.78 0.81 3.76; H23 3.05 1.55 2.15; H24 4.05 0.17 2.67; C25 -1.49 2.42 2.73; H26 -1.79 3.46 2.49; H27 -1.39 2.35 3.83; H28 -2.29 1.74 2.39; N29 -0.21 2.09 2.06; C30 0.79 3.00 2.62; H31 0.44 4.05 2.56; H32 1.01 2.77 3.68; H33 1.74 2.92 2.05; Mo(s) -0.39 -2.40 -0.31; Mo(s) -0.29 1.91 -0.13; N(s) -0.32 -0.26 -0.40; Mo(s) -2.47 -0.36 -0.19; Mo(s) 1.93 -0.33 -0.09"}, "run_times": ["a search for a fragment's poses with the learned potential PET-MAD (195 atoms): 1,445 s on 16 vCPUs (AMD EPYC).", "relaxations with a learned potential, and not DFT (195 atoms): 44 s on one shared H100.", "a run of the DFT code that needed more memory, 2 runs (195 atoms): 1,042 to 1,606 s each on 16 vCPUs (AMD EPYC).", "rev-vdW-DF2 relaxation of a slab, 2 runs (195 atoms): 880 to 1,885 s each on 32 vCPUs (AMD EPYC, Intel Xeon).", "rev-vdW-DF2 relaxation of a slab, 3 runs (162 to 195 atoms): 446 to 2,942 s each on 16 vCPUs (AMD EPYC, Intel Xeon).", "rev-vdW-DF2 single point on a slab, with a search for lower electronic states, 4 runs (162 to 195 atoms): 199 to 3,385 s each on 16 vCPUs (AMD EPYC, Intel Xeon).", "r²SCAN+rVV10 single point on a slab, with a search for lower electronic states, 2 runs (162 to 195 atoms): 519 to 642 s each on 16 vCPUs (AMD EPYC, Intel Xeon).", "optB88-vdW single point on a slab, with a search for lower electronic states, 2 runs (162 to 195 atoms): 121 to 135 s each on 16 vCPUs (AMD EPYC).", "RPBE single point on a slab, with a search for lower electronic states, 2 runs (162 to 195 atoms): 101 to 134 s each on 16 vCPUs (AMD EPYC, Intel Xeon).", "rev-vdW-DF2 force constants of an adsorbate by finite differences in the DFT code, 6 runs (195 atoms): 1,657 to 4,544 s each on 16 vCPUs (AMD EPYC, Intel Xeon)."]}